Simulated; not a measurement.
{"series": "Ions by the loss of Me from BMe₃₋ₙBrₙ, in the gas", "what_changes": "the number of Me ligands that Br replaces, n", "about": "These values are gathered from the members' own records, and the series may have further members that aren't given here. A pair of members is compared in the methods that have both. The methods disagree on it if two put it in opposite orders, each by more than any stated margin, and it's otherwise too close to tell if one is within that margin. Signs are counted likewise. A percentage is null where the mean size is within the margin. Agreement between methods doesn't show that they're right.", "quantities": [{"quantity": "the threshold at 0 K of dissociative attachment, with the electron on what is lost, in eV", "methods_and_checks": ["A threshold is the least energy that an electron has to bring for the parts at rest, with no barrier or resonance calculated, and a negative one means that the step gives out energy. Single points in PySCF, in a triple-zeta basis with diffuse functions (quadruple zeta for CCSD(T)), on ωB97X-D3(BJ) structures, with a shared spin–orbit shift and, unless the value is vertical, zero-point energy. A member may never have been made. Each ion has the lowest form that any start reached. Other isomers weren't searched for, and may lie lower. Thresholds of attachment aren't checked against measurements."], "members": [{"member": "e⁻ + BMe3 → BMe2 + CH3⁻", "ωB97M-V": 4.43, "PBE0-D3(BJ)": 4.37, "r²SCAN-D4": 4.2, "B2GP-PLYP-D3(BJ)": 4.37, "CCSD(T)": 4.35}, {"member": "e⁻ + BMe2Br → BMeBr + CH3⁻", "ωB97M-V": 4.5, "PBE0-D3(BJ)": 4.43, "r²SCAN-D4": 4.25, "B2GP-PLYP-D3(BJ)": 4.43, "CCSD(T)": 4.38}, {"member": "e⁻ + BMeBr2 → BBr2 + CH3⁻", "ωB97M-V": 4.52, "PBE0-D3(BJ)": 4.44, "r²SCAN-D4": 4.25, "B2GP-PLYP-D3(BJ)": 4.44, "CCSD(T)": 4.38}], "agreement": {"margin": 0.05, "all methods": {"on_each_member's_sign": {"agree": 3, "disagree": 0}, "on_each_pair's_order": {"agree": 0, "disagree": 0, "too_close_to_tell": 3}}, "PBE0-D3(BJ) against ωB97M-V": {"on_each_member's_sign": {"agree": 3, "disagree": 0}, "on_each_pair's_order": {"agree": 2, "disagree": 0, "too_close_to_tell": 1}, "mean_difference": -0.07, "mean_absolute_difference_as_percent_of_the_mean_size": 1.6, "mean_absolute_difference_in_changes_between_members_as_percent_of_their_mean_size": 22.2}, "r²SCAN-D4 against ωB97M-V": {"on_each_member's_sign": {"agree": 3, "disagree": 0}, "on_each_pair's_order": {"agree": 0, "disagree": 0, "too_close_to_tell": 3}, "mean_difference": -0.25, "mean_absolute_difference_as_percent_of_the_mean_size": 5.6, "mean_absolute_difference_in_changes_between_members_as_percent_of_their_mean_size": 44.4}, "B2GP-PLYP-D3(BJ) against ωB97M-V": {"on_each_member's_sign": {"agree": 3, "disagree": 0}, "on_each_pair's_order": {"agree": 2, "disagree": 0, "too_close_to_tell": 1}, "mean_difference": -0.07, "mean_absolute_difference_as_percent_of_the_mean_size": 1.6, "mean_absolute_difference_in_changes_between_members_as_percent_of_their_mean_size": 22.2}, "CCSD(T) against ωB97M-V": {"on_each_member's_sign": {"agree": 3, "disagree": 0}, "on_each_pair's_order": {"agree": 0, "disagree": 0, "too_close_to_tell": 3}, "mean_difference": -0.113, "mean_absolute_difference_as_percent_of_the_mean_size": 2.5, "mean_absolute_difference_in_changes_between_members_as_percent_of_their_mean_size": 66.7}}}, {"quantity": "the threshold at 0 K of dissociative ionisation, in eV", "methods_and_checks": ["A threshold is the least energy that an electron has to bring for the parts at rest, with no barrier or resonance calculated, and a negative one means that the step gives out energy. Single points in PySCF, in a triple-zeta basis with diffuse functions (quadruple zeta for CCSD(T)), on ωB97X-D3(BJ) structures, with a shared spin–orbit shift and, unless the value is vertical, zero-point energy. A member may never have been made. Each ion has the lowest form that any start reached. Other isomers weren't searched for, and may lie lower. The check that follows covers only the members that are marked as within it. On 16 measured thresholds of dissociative ionisation (of halomethanes, three hydrides and three carbonyls), ωB97M-V is off by a mean of 0.25 eV (2.1%), which passes the limit of 3% that was set beforehand, as do its trends."], "members": [{"member": "e⁻ + BMe3 → BMe2⁺ + CH3 + 2 e⁻", "ωB97M-V": 10.35, "PBE0-D3(BJ)": 10.37, "r²SCAN-D4": 10.18, "B2GP-PLYP-D3(BJ)": 10.31, "CCSD(T)": 10.47}, {"member": "e⁻ + BMe2Br → BMeBr⁺ + CH3 + 2 e⁻", "ωB97M-V": 11.04, "PBE0-D3(BJ)": 11.05, "r²SCAN-D4": 10.85, "B2GP-PLYP-D3(BJ)": 10.96, "CCSD(T)": 11.08}, {"member": "e⁻ + BMeBr2 → BBr2⁺ + CH3 + 2 e⁻", "ωB97M-V": 11.58, "PBE0-D3(BJ)": 11.58, "r²SCAN-D4": 11.36, "B2GP-PLYP-D3(BJ)": 11.46, "CCSD(T)": 11.56}], "agreement": {"margin": 0.05, "all methods": {"on_each_member's_sign": {"agree": 3, "disagree": 0}, "on_each_pair's_order": {"agree": 3, "disagree": 0}}, "PBE0-D3(BJ) against ωB97M-V": {"on_each_member's_sign": {"agree": 3, "disagree": 0}, "on_each_pair's_order": {"agree": 3, "disagree": 0}, "mean_difference": 0.01, "mean_absolute_difference_as_percent_of_the_mean_size": 0.1, "mean_absolute_difference_in_changes_between_members_as_percent_of_their_mean_size": 1.6}, "r²SCAN-D4 against ωB97M-V": {"on_each_member's_sign": {"agree": 3, "disagree": 0}, "on_each_pair's_order": {"agree": 3, "disagree": 0}, "mean_difference": -0.193, "mean_absolute_difference_as_percent_of_the_mean_size": 1.8, "mean_absolute_difference_in_changes_between_members_as_percent_of_their_mean_size": 4.1}, "B2GP-PLYP-D3(BJ) against ωB97M-V": {"on_each_member's_sign": {"agree": 3, "disagree": 0}, "on_each_pair's_order": {"agree": 3, "disagree": 0}, "mean_difference": -0.08, "mean_absolute_difference_as_percent_of_the_mean_size": 0.7, "mean_absolute_difference_in_changes_between_members_as_percent_of_their_mean_size": 6.5}, "CCSD(T) against ωB97M-V": {"on_each_member's_sign": {"agree": 3, "disagree": 0}, "on_each_pair's_order": {"agree": 3, "disagree": 0}, "mean_difference": 0.0467, "mean_absolute_difference_as_percent_of_the_mean_size": 0.5, "mean_absolute_difference_in_changes_between_members_as_percent_of_their_mean_size": 11.4}}}, {"quantity": "the threshold at 0 K of dissociative attachment, with the electron on what remains, in eV", "methods_and_checks": ["A threshold is the least energy that an electron has to bring for the parts at rest, with no barrier or resonance calculated, and a negative one means that the step gives out energy. Single points in PySCF, in a triple-zeta basis with diffuse functions (quadruple zeta for CCSD(T)), on ωB97X-D3(BJ) structures, with a shared spin–orbit shift and, unless the value is vertical, zero-point energy. A member may never have been made. Each ion has the lowest form that any start reached. Other isomers weren't searched for, and may lie lower. Thresholds of attachment aren't checked against measurements."], "members": [{"member": "e⁻ + BMe3 → BMe2⁻ + CH3", "ωB97M-V": 4.43, "PBE0-D3(BJ)": 4.41, "r²SCAN-D4": 4.23, "B2GP-PLYP-D3(BJ)": 4.36, "CCSD(T)": 4.24}, {"member": "e⁻ + BMe2Br → BMeBr⁻ + CH3", "ωB97M-V": 3.69, "PBE0-D3(BJ)": 3.74, "r²SCAN-D4": 3.58, "B2GP-PLYP-D3(BJ)": 3.69, "CCSD(T)": 3.54}, {"member": "e⁻ + BMeBr2 → BBr2⁻ + CH3", "ωB97M-V": 2.88, "PBE0-D3(BJ)": 2.92, "r²SCAN-D4": 2.73, "B2GP-PLYP-D3(BJ)": 2.89, "CCSD(T)": 2.72}], "agreement": {"margin": 0.05, "all methods": {"on_each_member's_sign": {"agree": 3, "disagree": 0}, "on_each_pair's_order": {"agree": 3, "disagree": 0}}, "PBE0-D3(BJ) against ωB97M-V": {"on_each_member's_sign": {"agree": 3, "disagree": 0}, "on_each_pair's_order": {"agree": 3, "disagree": 0}, "mean_difference": 0.0233, "mean_absolute_difference_as_percent_of_the_mean_size": 1.0, "mean_absolute_difference_in_changes_between_members_as_percent_of_their_mean_size": 4.5}, "r²SCAN-D4 against ωB97M-V": {"on_each_member's_sign": {"agree": 3, "disagree": 0}, "on_each_pair's_order": {"agree": 3, "disagree": 0}, "mean_difference": -0.153, "mean_absolute_difference_as_percent_of_the_mean_size": 4.2, "mean_absolute_difference_in_changes_between_members_as_percent_of_their_mean_size": 5.8}, "B2GP-PLYP-D3(BJ) against ωB97M-V": {"on_each_member's_sign": {"agree": 3, "disagree": 0}, "on_each_pair's_order": {"agree": 3, "disagree": 0}, "mean_difference": -0.02, "mean_absolute_difference_as_percent_of_the_mean_size": 0.7, "mean_absolute_difference_in_changes_between_members_as_percent_of_their_mean_size": 5.2}, "CCSD(T) against ωB97M-V": {"on_each_member's_sign": {"agree": 3, "disagree": 0}, "on_each_pair's_order": {"agree": 3, "disagree": 0}, "mean_difference": -0.167, "mean_absolute_difference_as_percent_of_the_mean_size": 4.5, "mean_absolute_difference_in_changes_between_members_as_percent_of_their_mean_size": 2.6}}}]}